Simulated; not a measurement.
{"formula": "NaGdBr4", "space_group": "P-1", "property": "band gap", "method": {"name": "HSE06, without phonons or spin–orbit coupling", "program": "dft", "known_error": "In our tests on ten ionic halides to which it gave 4 to 6 eV, HSE06 was 1.1 to 2.6 eV narrower than the measured band gap."}, "notes": ["The least direct gap is taken within one spin.", "HSE06 with spin–orbit coupling isn't set up here for magnets.", "Coordinates of k are in the reciprocal axes of the conventional cell.", "The remaining notes are on the crystal's structure and ground state.", "r²SCAN+rVV10 can choose the wrong magnetic order, or give one to a crystal that really has none."], "caution": "The crystal's structure or ground state is in some doubt; see the notes after the results.", "structure": {"cell": {"a": 6.85, "b": 7.073, "c": 7.354, "alpha": 89.92, "beta": 88.19, "gamma": 80.24}, "sites": [["Na", "2i", 0.2228, 0.1822, 0.0507], ["Gd", "2i", 0.2097, 0.6985, 0.4416], ["Br", "2i", 0.06, 0.5015, 0.7533], ["Br", "2i", 0.0936, 0.0009, 0.7142], ["Br", "2i", 0.3984, 0.776, 0.1194], ["Br", "2i", 0.4238, 0.3004, 0.3857]], "relaxed_in": "r²SCAN+rVV10", "starting_structure": "a guess, made by putting other elements into another crystal's structure, and relaxing or resizing it with learned potentials"}, "values": {"band_gap_eV": 4.52, "gap_type": "indirect", "valence_top_at": "Γ", "conduction_bottom_at": "zone-boundary point k = (0.5, 0, 0)", "least_direct_gap_eV": 4.61, "least_direct_gap_at": "zone-boundary point k = (0.5, 0, 0)", "band_gap_with_spin_orbit_eV": null}, "ground_state": {"method": "r²SCAN+rVV10", "program": "dft", "energy_above_hull_meV_per_atom": 19, "band_gap_eV": 3.06, "magnetic_order": "ferromagnetic", "kind_of_order_is_decided_in_this_method": false}, "notes_on_the_results": {"notes": ["Both edges belong to the majority spin.", "The remaining notes are on the crystal's structure and ground state.", "The magnetic order is undecided, since the lowest states are too close to rank with confidence."]}, "run_times": {"this_property": ["HSE06 single point with band energies (12 atoms, 3×3×3 k-mesh, bands at 8 k-points, spin-polarised): 62 s on 16 vCPUs (Intel Xeon)."]}}